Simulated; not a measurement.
{"formula": "Ru5Pt", "space_group": "Amm2", "property": "relaxed structure and formation energy", "method": {"name": "r²SCAN", "program": "dft", "known_error": "On alloys and other crystals with few anions or none in our tests, it missed measured formation enthalpies by 0.05 eV per atom and volumes by 1.5% on average. Its competing phases and elements may have used any of our builds. Put on one zero, their energies agreed within 0.13 meV per atom in nine of ten, but about one magnetic run in fifty ended in another state."}, "notes": ["A learned potential took the relaxation's first steps, and DFT finished it. No distortion of lower symmetry was looked for, except any that an order of spins or orbitals brings, so the crystal may be unstable against one.", "The values with spin–orbit coupling rest on a further run, with no atom moved. All the others leave it out.", "The hull is built from a list of measured and predicted phases of these elements, in the same method. Most of those were relaxed by a learned potential and then loosely by DFT, which in a few left the potential's cell as it was.", "In our tests the cohesive energies of 22 transition metals missed by 0.4 eV per atom on average, and a compound carries its elements' errors in proportion.", "The states at the Fermi level are averaged over about 0.1 eV.", "A label such as Ru1 counts that element's sites, in the structure's order.", "The formation energy is relative to hcp Ru and fcc Pt."], "values": {"formation_energy_eV_per_atom": 0.007, "energy_above_hull_meV_per_atom": 20, "cohesive_energy_eV_per_atom": 6.19, "band_gap_eV": 0.0, "states_at_fermi_level_per_eV_per_atom": 0.73, "unenhanced_sommerfeld_coefficient_mJ_per_K2_per_mol_of_atoms": 1.73, "density_g_per_cm3": 14.07, "volume_Å3_per_atom": 13.78, "magnetic_order": "none", "formation_energy_with_spin_orbit_eV_per_atom": 0.006, "band_gap_with_spin_orbit_eV": 0.0, "states_at_fermi_level_with_spin_orbit_per_eV_per_atom": 0.75, "dimensions_of_bonding": 3, "is_polar": true, "nearest_neighbours_Å": {"Ru–Ru": 2.62, "Ru–Pt": 2.68}, "neighbours": {"Ru1": "8 Ru at 2.67 to 2.78 Å and 4 Pt at 2.68 Å [anticuboctahedron]", "Ru2": "10 Ru at 2.67 to 2.78 Å and 2 Pt at 2.68 Å [anticuboctahedron]", "Ru3": "12 Ru at 2.62 to 2.71 Å [anticuboctahedron]", "Ru4": "10 Ru at 2.62 to 2.71 Å and 2 Pt at 2.77 Å [anticuboctahedron]", "Ru5": "10 Ru (4 at 2.62, 4 at 2.67 and 2 at 2.71 Å) and 2 Pt at 2.77 Å [anticuboctahedron]", "Pt": "10 Ru (6 at 2.68 and 4 at 2.77 Å) and 2 Pt at 2.71 Å [anticuboctahedron]"}, "lowest_mixture_of_other_formulas": [{"formula": "Ru", "share_of_atoms": 0.667}, {"formula": "RuPt", "space_group": "P4/nmm", "share_of_atoms": 0.333, "formation_energy_eV_per_atom": -0.037, "structure_is_from": "Alexandria"}], "energy_above_that_mixture_meV_per_atom": 20}, "structure": {"cell": {"a": 4.304, "b": 2.714, "c": 14.152}, "sites": [["Ru", "2a", 0, 0, 0], ["Ru", "2a", 0, 0, 0.3286], ["Ru", "2a", 0, 0, 0.6647], ["Ru", "2b", 0.5, 0, 0.1122], ["Ru", "2b", 0.5, 0, 0.7707], ["Pt", "2b", 0.5, 0, 0.4414]], "relaxed_in": "r²SCAN", "before_relaxation": {"source": "a calculated one from the Alexandria database", "space_group": "Amm2", "cell": {"a": 4.344, "b": 2.738, "c": 14.288}, "sites": [["Ru", "2a", 0, 0, 0], ["Ru", "2a", 0, 0, 0.3294], ["Ru", "2a", 0, 0, 0.6648], ["Ru", "2b", 0.5, 0, 0.1126], ["Ru", "2b", 0.5, 0, 0.7719], ["Pt", "2b", 0.5, 0, 0.4423]]}}, "notes_on_the_results": {"notes": ["Another structure of this formula, one from Alexandria in space group P-62m, is level with the crystal, and has nearly the same volume.", "No lower state came from starting with parallel or opposed spins."]}, "run_times": {"relaxation_and_ground_state": ["The learned potential PET-MAD, first guess at the structure, which DFT may not use (6 atoms): 12 s on 4 vCPUs (AMD EPYC).", "r²SCAN single point, 11 runs: from 12 s (6 atoms, 360 k-points, light settings) to 73 s (12 atoms, 200 k-points, spin-polarised, light settings) on 4 vCPUs (Intel Xeon), summing to 5.5 min.", "r²SCAN single point, 2 runs (12 atoms, spin-polarised, light settings): 14 s (200 k-points) and 15 s (240 k-points) on 16 vCPUs (AMD EPYC).", "r²SCAN relaxation (6 atoms, 450 k-points, 5 steps): 42 s on 4 vCPUs (Intel Xeon).", "r²SCAN relaxation (6 atoms, 1,080 k-points, 4 steps): 12 s on 16 vCPUs (Intel Xeon).", "r²SCAN single point with band energies (6 atoms, 560 k-points, bands at 415 k-points): 12 s on 16 vCPUs (AMD EPYC).", "r²SCAN single point with density of states (6 atoms, 288 k-points, 2,304-point k-mesh for the density of states): 23 s on 4 vCPUs (AMD EPYC).", "r²SCAN+SOC single point with density of states (6 atoms, 288 k-points, 2,304-point k-mesh for the density of states): 35 s on 16 vCPUs (Intel Xeon).", "Together these used 50 vCPU-minutes."]}}